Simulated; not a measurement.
{"formula": "MgHfNi2Bi2", "space_group": "I-42d", "property": "refractive index and optical absorption", "method": {"name": "r²SCAN by independent particles, moved to HSE06's gap, without excitons, local fields, phonons or spin–orbit coupling", "program": "dft", "known_error": "In our tests on 54 crystals with direct gaps over 1.2 eV, it missed the refractive index measured below the gap by 3% on average, while Abbe numbers were about a quarter too high, and absorption near the edge was often only half the measured."}, "notes": ["If p, d or f levels of Bi form a band edge, spin–orbit coupling mixes them, which can shrink the spread between polarisations.", "The onsets share the error of HSE06's gap. In our tests on eight compounds of Cr, Fe, Co or Ni without moments, HSE06's gap was always wider than the measured one, by 0.5 to 2.3 eV, about as much as it lay above plain r²SCAN's.", "The remaining notes are on the crystal's structure and ground state.", "The ground state's two gaps alone don't show whether spin–orbit coupling has inverted the bands.", "Without spin–orbit coupling, the gap in r²SCAN of a compound of Pb, Bi or Po can be far wider than the real one, as it is in PbTe and Bi₂Te₃."], "caution": "Some of these results are doubtful; see the notes after them.", "structure": {"cell": {"a": 6.198, "c": 12.408}, "sites": [["Mg", "4a", 0, 0, 0], ["Hf", "4b", 0, 0, 0.5], ["Ni", "8d", 0.2671, 0.25, 0.125], ["Bi", "8c", 0, 0, 0.2448]], "relaxed_in": "r²SCAN", "starting_structure": "a calculated one from the Open Quantum Materials Database"}, "values": {"refractive_index_at_long_wavelengths": 5.14, "electronic_permittivity": 26.4, "refractive_index_at_589_nm": 4.3, "refractive_index_at_589_nm_by_polarisation": {"across c": 4.37, "along c": 4.14}, "birefringence_at_long_wavelengths": 0.064, "birefringence_at_589_nm": 0.226, "abbe_number": null, "onset_of_direct_absorption_at_1_per_μm_eV": 0.39, "onset_above_band_gap_eV": 0.17, "onset_of_direct_absorption_at_10_per_μm_eV": 0.84, "direct_absorption_at_589_nm_per_μm": 44, "efficiency_of_an_ideal_solar_cell_0.5_μm_thick_by_direct_absorption_percent": 2.1}, "ground_state": {"method": "r²SCAN", "program": "dft", "energy_above_hull_meV_per_atom": 0, "magnetic_order": "none"}, "notes_on_the_results": {"notes": ["Every transition is moved up by 0.05 eV, which makes the least direct gap 0.28 eV, as in HSE06. The band gap in HSE06 is 0.22 eV, and without phonons nothing is absorbed between the two.", "The transition across r²SCAN's least direct gap, at Γ, is allowed: its Kane energy 2|p|²/m is 1.35 eV, as a mean over polarisations (0.00 across c and 4.0 along c). That is summed over the 2 transitions within about 0.03 eV of the lowest.", "Some polarisation reaches 1 per μm at 0.33 eV, and at 0.47 eV all of them do, a spread of 0.14 eV. By axis, it is first reached at 0.47 eV across c and 0.33 eV along c.", "Up to 7 eV, the mean ε₂, smoothed, has peaks of 20 at 2.6 eV and 20 at 3.8 eV.", "Light of 589 nm lies above the direct gap, so the index there is the real part of a complex one, which we haven't tested and which can change fast with the wavelength. The mean index doesn't rise from 656 nm to 486, where it is 4.73 and 4.29, so it has no Abbe number.", "Sunlight (AM1.5G) offers 69.0 mA/cm² above the band gap of 0.22 eV, of which a film 500 nm thick on a mirror, with no reflection at its front, absorbs 67.6 by direct transitions. With only the radiative loss of a perfect absorber with that gap, a film's efficiency would be 2.1%.", "Spin–orbit coupling may invert these bands, which would make this spectrum's edge false."]}, "run_times": {"this_property": ["HSE06 single point with band energies, 3 runs (12 atoms, 75 k-points): from 59 s (bands at 1 k-point) to 76 s (bands at 3 k-points) on 16 vCPUs (AMD EPYC), summing to 3.5 min.", "r²SCAN single point with independent-particle optics, 2 runs (12 atoms, 147 k-points): 43 s (1 k-point for the optics, 45 empty bands) and 14 min (77 empty bands) on 4 vCPUs (AMD EPYC).", "Together these used 1.9 vCPU-hours."]}}